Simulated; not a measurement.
{"material": "amorphous SiO₂/largely crystalline HfO₂ with an oxide layer of 50% Dy and 50% Gd", "family": "dipole layers between amorphous silica and largely crystalline hafnia", "design": {"dopant": "Dy", "codopant": "Gd", "share": 50}, "added_cations_1e14_per_cm2": {"Dy": 3.63, "Gd": 3.63}, "method": "Learned potentials made this structure. NEP89 quenched the two films, and PET-MAD relaxed them, and then, with every mass set to 25 u, melted the middle of the stack at 5000 K, held it at 3200 K for 4.5 ps, cooled it to 1400 K in 9 ps and then to 100 K, and relaxed it. r²SCAN in VASP at 420 eV (PAW, Γ point, dipole correction) then relaxed it for up to 12 steps, towards 0.12 eV/Å. Atoms tagged 0 stayed where the potentials put them, and those tagged 2 moved as one body. A threshold shift is the vacuum step of a blank, which is the same stack with a layer of HfO₂, less this stack's. The learned potential is poor for open 4f shells, so it melted Y in place of Dy, and only the DFT relaxation tells the two apart. There Dy is trivalent, with its 4f electrons held in the core, so their levels are left out of the gap. The learned potential is poor for open 4f shells, so it melted Y in place of Gd, and only the DFT relaxation tells the two apart. There Gd is trivalent, with its 4f electrons held in the core, so their levels are left out of the gap. Our DFT code has no PAW file of Eu, Gd or Yb with 4f in the core, so VASP calculated these cells. The undoped ones are our DFT code's.", "check_against_measurements": "This method missed its check: for six elements, differences between mean shifts were 0.32 V off, where 0.25 was allowed and predicting no change gives 0.44. That supports a large change's direction, and not its size. The other quantities are unchecked. Measured with Dy alone, in other stacks: about −0.25 V from a 1 nm cap, of which an unknown share reached the interface (Van Elshocht et al., Journal of Vacuum Science and Technology B 27, 209, 2009). Measured with Gd alone, in other stacks: about −0.35 V from a cap of unknown dose, though +0.11 V without the gate's silicon overlayer (Caraveo-Frescas et al., Applied Physics Letters, 2012).", "limits": "There is no silicon channel, gate metal or fixed charge, and the layer was put at the interface by hand. The potentials have no explicit long-range electrostatics. PET-MAD's energies favour large dipoles more than r²SCAN's do, so it probably exaggerates differences between layers. The slab's free faces can set its gap. The melt's height is fixed by an assumed volume for each oxide, which the added thickness mostly repeats.", "note": "This is one small glass. Its step scatters from glass to glass by 0.6 to 1.2 V, depending on the layer, so only the mean of many is a prediction. A state's shares are of its weight inside VASP's PAW spheres, and another division would give other shares.", "caution": "Some of these results are doubtful; see the notes after them.", "zero_of_the_shifts": "The blank only adds HfO₂ to HfO₂, which should shift nothing, yet its vacuum step lies 0.26 ± 0.05 V from that of the stack with no layer, for an unknown cause. So the zero of these shifts is unsure by about that much, and those from the blank were mostly more negative than the measured ones.", "threshold_shift_of_all_cells_V": {"mean": -0.397, "standard_error": 0.07, "cells": 128, "mean_from_the_stack_with_no_layer": -0.133}, "r2SCAN": {"vacuum_step_hafnia_less_silica_eV": -0.61, "slab_gap_eV": 4.434, "highest_filled_state_shares": {"O": 0.95, "Si": 0.0, "Hf": 0.05, "Dy": 0.0, "Gd": 0.0}, "lowest_empty_state_shares": {"O": 0.24, "Si": 0.07, "Hf": 0.45, "Dy": 0.1, "Gd": 0.15}, "threshold_shift_V": -0.998, "largest_force_left_eV_per_angstrom": 0.328, "dopants": {"Dy": {"effective_coordination_number": 5.22, "oxygen_bond_angstrom": 2.239, "share_of_its_oxygens_on_Si": 0.29, "share_of_its_oxygens_on_Hf": 0.76}, "Gd": {"effective_coordination_number": 5.15, "oxygen_bond_angstrom": 2.291, "share_of_its_oxygens_on_Si": 0.37, "share_of_its_oxygens_on_Hf": 0.74}}, "Si_O_Si_bridges": 43, "oxygens_on_one_Si": 10, "O_O_bonds": 0}, "structure_from_the_learned_potentials": {"cell_angstrom": [10.5, 10.5, 29.0], "elements": "O O O Si O Si O Si O O O Si Si O Si O Si O O Si O O O Si Si O O O Si Si O Si O Si O Si O Si O Si O O Si O Si O O O O Si O O O O O O O O O O Si O Si O Si O O O O O Si O Hf Hf O Hf O O O O O O Hf O Hf Hf O Hf O Hf O O O O O Hf Hf Hf O O Hf O Hf O O O O Hf Hf O O O Hf O O O Hf O O Hf O O O Hf O O O O O O Hf O Hf O O O Hf O O Hf O O Hf O Dy Gd Gd Dy O O O O Gd O Dy O O O Dy Gd O O O O", "tags": "11101001101000111110100100000011100101010110010010110101001111001000111022211212212212111122111211121212112121212212112221222121211121221212122111111111111111111111", "positions_angstrom": [[2.426, 5.617, 9.712], [4.679, 4.245, 13.27], [4.692, 0.713, 9.836], [3.048, 6.274, 8.393], [6.388, 7.859, 10.019], [3.704, 4.766, 5.928], [3.866, 1.414, 7.438], [5.056, 1.784, 11.078], [0.353, 9.117, 12.275], [5.513, 8.206, 5.313], [6.968, 5.774, 11.677], [8.765, 9.824, 6.246], [5.03, 0.634, 8.255], [2.208, 0.648, 5.489], [1.876, 8.801, 11.682], [5.621, 0.87, 12.258], [5.602, 6.979, 8.924], [6.04, 7.951, 12.689], [8.862, 1.784, 9.609], [8.962, 6.721, 6.437], [2.378, 4.709, 12.116], [8.94, 5.704, 7.716], [10.147, 10.12, 5.401], [1.666, 5.755, 11.138], [7.987, 1.631, 8.232], [7.657, 6.452, 5.466], [0.04, 3.918, 8.874], [5.44, 9.821, 7.363], [5.764, 9.775, 5.756], [8.961, 4.293, 8.513], [2.884, 9.145, 12.967], [2.957, 8.322, 14.43], [0.914, 1.302, 9.204], [3.611, 1.467, 5.838], [2.461, 5.691, 5.325], [6.975, 7.482, 11.482], [8.666, 0.412, 7.435], [9.547, 1.715, 12.569], [1.766, 6.825, 7.571], [0.905, 10.169, 9.118], [6.324, 6.992, 7.51], [8.068, 4.476, 9.841], [3.359, 3.549, 12.661], [6.371, 1.542, 8.305], [6.106, 6.777, 5.905], [8.935, 0.295, 11.982], [8.414, 3.063, 7.583], [5.112, 5.533, 5.502], [2.003, 9.578, 10.238], [1.471, 6.856, 5.962], [3.634, 6.864, 14.69], [10.012, 9.568, 9.796], [4.819, 0.511, 5.161], [2.495, 2.668, 13.7], [8.879, 8.308, 6.842], [6.065, 3.111, 10.767], [3.632, 4.993, 7.548], [3.628, 3.132, 5.515], [2.15, 7.254, 11.572], [10.479, 2.498, 11.404], [9.507, 9.416, 11.34], [3.822, 9.446, 15.253], [1.202, 9.896, 5.908], [1.726, 8.403, 5.428], [6.586, 4.604, 10.475], [1.096, 9.805, 7.512], [4.09, 7.516, 8.591], [7.354, 10.024, 5.429], [8.543, 2.84, 13.103], [3.667, 2.523, 11.424], [10.386, 2.431, 9.762], [10.402, 6.494, 5.695], [4.06, 9.454, 23.405], [9.316, 9.45, 23.417], [5.206, 0.702, 23.839], [0.033, 0.539, 18.336], [1.593, 4.313, 20.028], [0.28, 2.45, 22.02], [2.536, 3.953, 16.166], [5.532, 5.953, 22.02], [5.202, 4.204, 23.834], [4.029, 9.016, 18.074], [4.056, 5.951, 23.404], [8.062, 2.45, 21.834], [3.31, 0.182, 16.867], [1.397, 0.702, 22.302], [6.584, 4.19, 20.217], [2.736, 9.468, 19.57], [1.487, 8.019, 15.039], [6.982, 6.02, 19.372], [0.283, 9.451, 22.022], [8.057, 5.953, 21.833], [1.485, 0.61, 20.212], [8.412, 4.938, 18.41], [7.945, 5.534, 14.402], [1.392, 7.7, 22.298], [4.54, 3.52, 16.916], [2.621, 2.377, 19.662], [6.949, 7.803, 20.246], [2.766, 0.706, 23.778], [1.188, 2.689, 15.13], [10.459, 7.696, 23.832], [3.037, 5.828, 19.5], [5.202, 7.702, 23.836], [8.444, 8.202, 11.556], [7.273, 0.124, 14.983], [8.02, 0.702, 23.796], [7.66, 9.573, 19.668], [4.057, 2.451, 23.407], [9.459, 0.193, 16.629], [2.805, 5.948, 21.816], [6.501, 2.739, 17.559], [1.393, 4.2, 22.3], [2.811, 9.462, 21.817], [1.244, 2.25, 18.238], [5.537, 9.454, 22.025], [7.263, 2.528, 19.384], [3.675, 0.896, 18.841], [2.762, 4.203, 23.773], [9.314, 2.447, 23.417], [0.277, 5.948, 22.017], [1.577, 9.787, 17.944], [8.017, 7.702, 23.79], [6.648, 4.202, 22.316], [10.459, 4.198, 23.835], [7.198, 7.214, 17.622], [2.81, 2.449, 21.816], [9.547, 9.71, 19.382], [2.763, 7.704, 23.768], [6.13, 8.096, 15.361], [7.592, 9.079, 16.269], [0.619, 4.775, 14.462], [9.311, 5.948, 23.416], [7.062, 10.094, 17.868], [8.016, 4.201, 23.79], [8.066, 9.459, 21.834], [1.763, 5.837, 15.794], [10.463, 0.699, 23.837], [2.113, 7.606, 20.035], [6.652, 0.703, 22.32], [5.388, 5.14, 16.157], [5.536, 2.452, 22.026], [6.647, 7.703, 22.317], [4.986, 6.229, 19.104], [10.396, 3.996, 18.295], [8.109, 1.884, 16.133], [5.773, 5.908, 14.033], [5.624, 9.898, 13.754], [9.074, 2.103, 18.744], [0.083, 5.666, 11.319], [10.443, 1.296, 13.878], [6.728, 0.783, 20.214], [8.681, 6.064, 16.348], [1.634, 0.79, 15.842], [9.454, 4.832, 12.971], [4.36, 1.692, 16.17], [9.218, 8.135, 15.653], [2.846, 6.268, 17.552], [4.866, 7.238, 17.034], [0.12, 9.792, 14.977], [9.891, 3.102, 16.226], [3.852, 3.772, 18.796], [5.571, 5.451, 9.528], [0.251, 5.784, 17.04]]}, "structure_after_r2SCAN": {"cell_angstrom": [10.5, 10.5, 29.0], "elements": "O O O Si O Si O Si O O O Si Si O Si O Si O O Si O O O Si Si O O O Si Si O Si O Si O Si O Si O Si O O Si O Si O O O O Si O O O O O O O O O O Si O Si O Si O O O O O Si O Hf Hf O Hf O O O O O O Hf O Hf Hf O Hf O Hf O O O O O Hf Hf Hf O O Hf O Hf O O O O Hf Hf O O O Hf O O O Hf O O Hf O O O Hf O O O O O O Hf O Hf O O O Hf O O Hf O O Hf O Dy Gd Gd Dy O O O O Gd O Dy O O O Dy Gd O O O O", "tags": "11101001101000111110100100000011100101010110010010110101001111001000111022211212212212111122111211121212112121212212112221222121211121221212122111111111111111111111", "positions_angstrom": [[2.449, 5.605, 9.702], [4.825, 4.206, 13.337], [4.675, 0.76, 9.828], [3.048, 6.274, 8.393], [6.439, 7.927, 9.941], [3.704, 4.766, 5.928], [3.866, 1.414, 7.438], [5.082, 1.858, 11.039], [0.455, 9.188, 12.216], [5.513, 8.206, 5.313], [7.001, 5.872, 11.605], [8.765, 9.824, 6.246], [5.03, 0.634, 8.255], [2.208, 0.648, 5.489], [1.982, 8.918, 11.61], [5.743, 0.976, 12.183], [5.605, 7.013, 8.914], [6.104, 8.076, 12.569], [8.869, 1.789, 9.605], [8.962, 6.721, 6.437], [2.634, 4.93, 12.151], [8.94, 5.704, 7.716], [10.147, 10.12, 5.401], [1.795, 5.856, 11.159], [7.987, 1.631, 8.232], [7.657, 6.452, 5.466], [0.04, 3.918, 8.874], [5.44, 9.821, 7.363], [5.764, 9.775, 5.756], [8.961, 4.293, 8.513], [2.996, 9.315, 12.858], [3.094, 8.496, 14.312], [0.926, 1.355, 9.198], [3.611, 1.467, 5.838], [2.461, 5.691, 5.325], [7.05, 7.566, 11.398], [8.666, 0.412, 7.435], [9.563, 1.789, 12.573], [1.766, 6.825, 7.571], [0.942, 10.228, 9.093], [6.324, 6.992, 7.51], [8.099, 4.5, 9.847], [3.457, 3.642, 12.683], [6.371, 1.542, 8.305], [6.106, 6.777, 5.905], [9.023, 0.346, 11.981], [8.414, 3.063, 7.583], [5.112, 5.533, 5.502], [2.08, 9.683, 10.167], [1.471, 6.856, 5.962], [3.782, 7.045, 14.528], [10.062, 9.622, 9.766], [4.819, 0.511, 5.161], [2.461, 2.832, 13.643], [8.879, 8.308, 6.842], [6.084, 3.173, 10.7], [3.632, 4.993, 7.548], [3.628, 3.132, 5.515], [2.29, 7.38, 11.472], [10.437, 2.602, 11.4], [9.59, 9.475, 11.316], [3.958, 9.593, 15.166], [1.202, 9.896, 5.908], [1.726, 8.403, 5.428], [6.611, 4.663, 10.455], [1.096, 9.805, 7.512], [4.09, 7.516, 8.591], [7.354, 10.024, 5.429], [8.512, 2.866, 13.151], [3.715, 2.612, 11.432], [10.383, 2.464, 9.758], [10.402, 6.494, 5.695], [4.048, 9.876, 23.122], [9.305, 9.872, 23.134], [5.195, 1.123, 23.556], [0.058, 0.875, 18.17], [1.673, 4.66, 19.76], [0.268, 2.871, 21.737], [2.734, 4.26, 15.979], [5.52, 6.375, 21.737], [5.191, 4.626, 23.551], [4.058, 9.288, 17.945], [4.044, 6.373, 23.121], [8.051, 2.872, 21.551], [3.453, 0.437, 16.711], [1.386, 1.123, 22.019], [6.545, 4.555, 19.975], [2.744, 9.817, 19.348], [1.629, 8.179, 14.918], [7.049, 6.39, 19.246], [0.271, 9.873, 21.739], [8.046, 6.375, 21.55], [1.452, 1.032, 19.929], [8.486, 5.126, 18.408], [8.072, 5.668, 14.252], [1.381, 8.122, 22.015], [4.714, 3.782, 16.712], [2.698, 2.725, 19.374], [6.882, 8.226, 19.997], [2.755, 1.128, 23.494], [1.346, 2.921, 15.223], [10.448, 8.118, 23.549], [3.109, 6.2, 19.278], [5.19, 8.124, 23.552], [8.526, 8.26, 11.481], [7.441, 0.239, 14.712], [8.009, 1.124, 23.512], [7.62, 9.982, 19.424], [4.045, 2.873, 23.124], [9.476, 0.514, 16.459], [2.794, 6.37, 21.532], [6.717, 3.055, 17.261], [1.382, 4.621, 22.016], [2.8, 9.884, 21.534], [1.416, 2.588, 17.829], [5.526, 9.876, 21.742], [7.469, 3.022, 19.107], [3.72, 1.181, 18.672], [2.751, 4.625, 23.49], [9.303, 2.869, 23.134], [0.266, 6.37, 21.734], [1.613, 10.124, 17.721], [8.005, 8.124, 23.507], [6.636, 4.624, 22.033], [10.448, 4.62, 23.551], [7.33, 7.432, 17.493], [2.798, 2.871, 21.533], [9.498, 10.004, 19.057], [2.752, 8.125, 23.484], [6.324, 8.286, 15.206], [7.74, 9.322, 16.12], [0.722, 5.014, 14.371], [9.3, 6.37, 23.133], [6.904, 10.24, 17.627], [8.005, 4.623, 23.507], [8.055, 9.881, 21.551], [1.867, 6.104, 15.649], [10.452, 1.12, 23.554], [2.112, 7.957, 19.788], [6.64, 1.125, 22.036], [5.571, 5.44, 16.069], [5.525, 2.874, 21.743], [6.635, 8.124, 22.034], [5.042, 6.579, 18.937], [10.505, 4.288, 18.182], [8.192, 2.211, 15.568], [5.871, 6.032, 13.917], [5.732, 9.986, 13.648], [9.322, 2.437, 18.737], [0.221, 5.748, 11.345], [10.486, 1.488, 13.868], [6.828, 1.269, 19.914], [8.773, 6.243, 16.228], [1.821, 0.99, 15.64], [9.589, 4.88, 12.948], [4.5, 1.934, 16.02], [9.363, 8.327, 15.57], [2.954, 6.609, 17.347], [4.998, 7.559, 16.884], [0.265, 9.989, 14.927], [9.966, 3.411, 16.066], [3.966, 4.068, 18.556], [5.582, 5.496, 9.518], [0.377, 6.027, 16.916]]}, "notes_on_the_results": {"known_limit": "Where our DFT code holds a lanthanide's 4f shell in the core, it uses pslibrary's PAW files with an added f projector. That projector was set by agreement with VASP, so a repeat in VASP isn't wholly independent. "}, "run_times": ["melt and quench of 2 cells with the learned potential PET-MAD, 64 runs (164 atoms): 2,118 to 5,476 s each on 4 vCPUs (AMD EPYC, Intel Xeon).", "r²SCAN relaxation in VASP, 128 runs (164 atoms): 1,031 to 5,583 s each on 16 vCPUs (AMD EPYC, Intel Xeon).", "HSE06 single point in VASP, 4 runs (164 atoms): 1,487 to 2,239 s each on 16 vCPUs (AMD EPYC)."]}